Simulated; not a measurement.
{"formula": "Rb6KO4", "space_group": "P6_3mc", "property": "plasma frequency and Fermi velocity", "method": {"name": "r²SCAN+rVV10", "program": "The DFT code and BoltzTraP2 26.3.1", "known_error": "In our tests on 28 metals, its plasma frequencies missed the measured ones by 13% in the median and were mostly too high, most of all in the magnets Fe and FeSn, at 1.7 and 2.6 times the measured."}, "notes": ["BoltzTraP2 interpolated the bands from 483 irreducible k-points. The sums over the Fermi surface are at 300 K, without spin–orbit coupling, averaged over magnetic domains. The plasma frequency is Drude's, unscreened. All electrons are taken to have one mean free path λ, which isn't calculated. Correlations that make electrons heavier are left out.", "These are the figures of the magnetic order that is given, and can change much with that order.", "The remaining notes are on the crystal's structure and ground state.", "r²SCAN+rVV10 can give a metal moments that are too large, or that the real one lacks, and can choose the wrong order."], "caution": "The crystal's structure or ground state is in some doubt; see the notes after the results.", "values": {"plasma_frequency_eV": 0.42, "rms_fermi_velocity_1e5_m_per_s": 0.38, "resistivity_times_mean_free_path_1e-16_ohm_m2": 127, "lowest_plasma_frequency_eV": 0.31, "highest_plasma_frequency_eV": 0.46, "resistivity_times_mean_free_path_along_best_axis_1e-16_ohm_m2": 110, "resistivity_times_mean_free_path_along_worst_axis_1e-16_ohm_m2": 181, "spin_polarisation_of_current_percent": -100}, "structure": {"cell": {"a": 9.338, "c": 6.84}, "sites": [["Rb", "6c", 0.1405, 0.8595, 0], ["Rb", "6c", 0.4642, 0.5358, 0.3331], ["K", "2b", "1/3", "2/3", 0.7217], ["O", "2b", "1/3", "2/3", 0.0878], ["O", "6c", 0.1822, 0.8178, 0.5918]], "relaxed_in": "r²SCAN+rVV10", "starting_structure": "a calculated one from the Alexandria database"}, "ground_state": {"method": "r²SCAN+rVV10", "program": "dft", "energy_above_hull_meV_per_atom": 39, "magnetic_order": "ferromagnetic", "kind_of_order_is_decided_in_this_method": false}, "notes_on_the_results": {"notes": ["The plasma frequency is 0.46 eV in the ab plane and 0.31 along c, with a root mean square of 0.42.", "The resistivity times λ is 110 × 10⁻¹⁶ Ω m² in the ab plane and 181 along c, with a harmonic mean of 127.", "The mean plasma frequency is 0.00 eV for the majority spin and 0.42 eV for the minority spin, which add in squares. In these sums the two spins have 0.00 and 1.07 states per eV and atom. With one relaxation time, the current's spin polarisation is 100%, in favour of the minority spin.", "The remaining notes are on the crystal's structure and ground state.", "The magnetic order is undecided, since no other order was obtained on this structure.", "A distortion to a lower symmetry strains the crystal by up to 0.8% and shifts atoms by up to 0.09 Å, which is averaged out in the structure that is given.", "The ground state's Fermi level lies about 0.2 eV below a gap of about 2.0 eV, with 2 holes between them for every 22 atoms. The crystal's carriers and moments are those of holes in its anions' p bands. A functional without exact exchange spreads such holes too far, and so can a hybrid on the same symmetric structure. A real crystal would probably trap them, on single anions or in bonds between two, and not be a magnetic metal."]}, "run_times": {"this_property": ["r²SCAN+rVV10 single point with band energies, 7 runs (22 atoms, 288 k-points, spin-polarised): from 97 s (bands at 36 k-points) to 5.4 min (bands at 320 k-points) on 16 vCPUs, summing to 23 min.", "BoltzTraP2, band interpolation and Boltzmann transport, 4 runs (22 atoms, 20 bands): from 4 s (36 irreducible k-points) to 8 s (483 irreducible k-points) on 4 vCPUs, summing to 24 s.", "Together these used 6.1 vCPU-hours."]}}